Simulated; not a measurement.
{"material": "amorphous SiO₂/largely crystalline HfO₂ with an oxide layer of 75% Nb and 25% Dy", "family": "dipole layers between amorphous silica and largely crystalline hafnia", "design": {"dopant": "Dy", "codopant": "Nb", "share": 75}, "added_cations_1e14_per_cm2": {"Dy": 1.81, "Nb": 5.44}, "method": "Learned potentials made this structure. NEP89 quenched the two films, and PET-MAD relaxed them, and then, with every mass set to 25 u, melted the middle of the stack at 5000 K, held it at 3200 K for 4.5 ps, cooled it to 1400 K in 9 ps and then to 100 K, and relaxed it. r²SCAN in our DFT code at 500 eV (PAW, Γ point, dipole correction) then relaxed it for up to 12 steps, towards 0.12 eV/Å. Atoms tagged 0 stayed where the potentials put them, and those tagged 2 moved as one body. The undoped stacks' and crystalline oxides' values were calculated beforehand in our DFT code, with the same PAW files. A threshold shift is the vacuum step of a blank, which is the same stack with a layer of HfO₂, less this stack's. The learned potential is poor for open 4f shells, so it melted Y in place of Dy, and only the DFT relaxation tells the two apart. There Dy is trivalent, with its 4f electrons held in the core, so their levels are left out of the gap.", "check_against_measurements": "This method missed its check: for six elements, differences between mean shifts were 0.32 V off, where 0.25 was allowed and predicting no change gives 0.44. That supports a large change's direction, and not its size. The other quantities are unchecked. Measured with Dy alone, in other stacks: about −0.25 V from a 1 nm cap, of which an unknown share reached the interface (Van Elshocht et al., Journal of Vacuum Science and Technology B 27, 209, 2009). No measured shift was compared for Nb.", "limits": "There is no silicon channel, gate metal or fixed charge, and the layer was put at the interface by hand. The potentials have no explicit long-range electrostatics. PET-MAD's energies favour large dipoles more than r²SCAN's do, so it probably exaggerates differences between layers. The slab's free faces can set its gap. The melt's height is fixed by an assumed volume for each oxide, which the added thickness mostly repeats.", "note": "This is one small glass. Its step scatters from glass to glass by 0.6 to 1.2 V, depending on the layer, so only the mean of many is a prediction. A state's shares are as our DFT code divides it among the atoms, and another division would give other shares.", "caution": "Some of these results are doubtful; see the notes after them.", "zero_of_the_shifts": "The blank only adds HfO₂ to HfO₂, which should shift nothing, yet its vacuum step lies 0.26 ± 0.05 V from that of the stack with no layer, for an unknown cause. So the zero of these shifts is unsure by about that much, and those from the blank were mostly more negative than the measured ones. This layer's mean shift is negative from the blank and positive from the stack with no layer, so the calculation doesn't show which way it moves a threshold.", "threshold_shift_of_all_cells_V": {"mean": -0.151, "standard_error": 0.07, "cells": 128, "mean_from_the_stack_with_no_layer": 0.113}, "r2SCAN": {"vacuum_step_hafnia_less_silica_eV": -2.228, "slab_gap_eV": 3.372, "highest_filled_state_shares": {"Si": 0.02, "O": 0.96, "Hf": 0.01, "Nb": 0.02, "Dy": 0.0}, "lowest_empty_state_shares": {"Si": 0.0, "O": 0.32, "Hf": 0.08, "Nb": 0.6, "Dy": 0.0}, "threshold_shift_V": 0.748, "largest_force_left_eV_per_angstrom": 0.084, "dopants": {"Dy": {"effective_coordination_number": 6.24, "oxygen_bond_angstrom": 2.292, "share_of_its_oxygens_on_Si": 0.23, "share_of_its_oxygens_on_Hf": 0.69}, "Nb": {"effective_coordination_number": 4.76, "oxygen_bond_angstrom": 1.928, "share_of_its_oxygens_on_Si": 0.44, "share_of_its_oxygens_on_Hf": 0.32}}, "Si_O_Si_bridges": 41, "oxygens_on_one_Si": 14, "O_O_bonds": 0}, "structure_from_the_learned_potentials": {"cell_angstrom": [10.5, 10.5, 30.0], "elements": "Si O Si O O O O O O Si O O Si O O O Si O O O Si O O O Si O O O O O Si O Si Si Si Si Si Si O O O O O Si Si O O O Si O O Si O Si Si O O Si O Si O O O O Si O O O O O Si O O Hf O O O O O O O O Hf Hf O Hf O O Hf O O O O O O O O O Hf Hf Hf Hf Hf Hf Hf O Hf O O O O O Hf Hf Hf Hf O O O Hf O O O Hf O O O Hf O O O O O Hf Hf O O O O Hf O Hf O O O O O O O O O O O O O O Nb Dy Nb O O O O Nb Nb O O Nb Dy Nb", "tags": "00101001100001000111111100000101000011100011011011010110011001000110111021122122111211212121211222121211122111121121221122221122221212211212122111111111111111111111111111", "positions_angstrom": [[4.132, 8.754, 6.096], [2.688, 8.373, 5.394], [10.246, 10.154, 14.281], [7.721, 10.191, 6.458], [1.111, 1.908, 17.703], [3.812, 10.216, 6.704], [1.936, 1.716, 6.215], [4.57, 2.193, 10.418], [2.018, 8.644, 11.62], [5.612, 3.394, 6.808], [0.353, 2.418, 8.304], [10.269, 0.332, 6.811], [8.254, 7.881, 8.632], [9.266, 2.957, 10.508], [8.756, 3.938, 8.067], [3.432, 5.638, 8.514], [9.342, 2.672, 8.898], [2.153, 1.373, 11.125], [4.447, 7.735, 12.182], [6.81, 3.591, 10.686], [3.591, 8.681, 11.125], [8.696, 5.353, 11.467], [3.531, 4.955, 13.995], [1.237, 6.584, 10.022], [0.407, 1.832, 6.766], [3.043, 1.366, 8.484], [9.001, 9.326, 8.614], [4.945, 4.82, 6.385], [0.233, 7.231, 5.716], [0.941, 5.833, 14.316], [9.237, 6.753, 6.154], [3.671, 7.775, 9.797], [8.638, 3.799, 6.44], [2.546, 6.866, 9.139], [3.883, 5.871, 6.96], [1.753, 7.31, 6.242], [1.262, 7.184, 11.537], [7.024, 4.39, 14.009], [3.989, 10.156, 10.566], [9.83, 2.774, 5.939], [2.514, 5.866, 6.064], [5.71, 3.415, 8.412], [0.711, 0.424, 13.257], [2.027, 1.248, 12.756], [7.04, 8.724, 6.238], [4.535, 4.759, 10.822], [8.802, 9.85, 13.597], [8.46, 1.379, 8.42], [5.358, 3.545, 10.025], [0.326, 8.771, 14.953], [4.424, 7.41, 6.984], [8.702, 6.954, 11.59], [5.634, 8.903, 5.434], [7.572, 8.776, 13.83], [8.206, 3.824, 11.426], [9.16, 6.843, 7.777], [8.917, 5.226, 5.727], [3.407, 1.122, 10.093], [8.11, 7.464, 10.164], [3.354, 1.25, 6.916], [6.888, 8.104, 7.76], [10.228, 7.392, 11.964], [7.098, 3.296, 6.143], [4.581, 2.198, 6.404], [8.854, 0.055, 7.57], [2.125, 8.156, 16.994], [6.303, 3.482, 15.15], [1.863, 7.658, 7.861], [7.778, 7.58, 12.746], [6.082, 9.36, 13.7], [6.267, 2.112, 16.008], [8.114, 7.74, 5.492], [9.23, 1.535, 24.551], [7.122, 1.611, 18.772], [0.184, 4.751, 20.309], [6.421, 1.533, 24.602], [9.23, 5.037, 24.549], [8.202, 8.408, 20.741], [1.491, 3.284, 22.79], [3.986, 8.534, 24.552], [5.362, 8.602, 20.81], [2.961, 3.006, 16.006], [1.683, 8.582, 19.089], [0.025, 10.282, 24.178], [9.005, 2.74, 18.682], [4.198, 3.422, 20.527], [3.981, 1.54, 24.547], [8.248, 5.229, 20.858], [7.858, 1.535, 23.078], [8.183, 10.291, 18.719], [4.022, 6.783, 22.593], [2.93, 10.342, 18.836], [9.236, 8.536, 24.552], [1.958, 2.717, 13.435], [3.332, 6.885, 18.77], [3.978, 5.038, 24.553], [6.42, 5.033, 24.603], [4.016, 3.291, 22.592], [6.858, 5.005, 19.518], [5.275, 6.784, 24.178], [6.731, 8.783, 19.3], [2.609, 5.035, 23.076], [9.768, 2.932, 20.552], [9.832, 6.723, 20.55], [4.374, 6.826, 20.542], [6.741, 3.284, 22.789], [0.028, 6.784, 24.174], [3.376, 1.59, 20.986], [9.93, 0.512, 15.669], [9.781, 6.828, 16.496], [8.146, 1.515, 20.847], [9.267, 3.283, 22.595], [9.934, 2.229, 16.784], [3.079, 1.615, 17.544], [7.858, 5.035, 23.078], [4.09, 10.26, 20.486], [9.27, 10.283, 22.594], [1.171, 5.035, 24.6], [5.384, 5.088, 20.94], [9.616, 10.203, 20.37], [1.17, 1.533, 24.606], [6.427, 8.536, 24.604], [6.744, 10.283, 22.786], [5.27, 3.285, 24.176], [5.582, 6.442, 16.445], [5.813, 0.255, 19.574], [6.746, 6.786, 22.792], [5.278, 10.283, 24.176], [1.494, 10.285, 22.79], [4.02, 10.281, 22.595], [0.264, 8.544, 20.817], [9.27, 6.786, 22.592], [3.28, 3.316, 18.773], [2.613, 8.536, 23.078], [2.607, 1.535, 23.079], [6.094, 3.129, 19.651], [2.9, 5.068, 20.856], [1.497, 6.786, 22.784], [7.883, 7.775, 17.903], [0.021, 3.283, 24.178], [0.135, 9.73, 18.577], [7.862, 8.535, 23.079], [1.177, 8.533, 24.601], [2.865, 8.521, 20.857], [4.029, 8.338, 15.164], [0.209, 3.529, 15.594], [5.964, 5.247, 13.125], [7.907, 5.465, 14.864], [6.005, 6.781, 19.252], [2.049, 5.546, 16.555], [0.529, 6.88, 18.944], [7.764, 8.252, 15.374], [3.349, 0.364, 13.242], [7.67, 5.046, 17.666], [7.742, 1.838, 16.705], [7.958, 3.466, 13.011], [7.486, 6.446, 16.441], [9.309, 9.123, 16.944], [2.002, 4.042, 14.871], [2.324, 6.15, 12.175], [3.51, 0.309, 16.032], [5.171, 8.863, 17.725], [5.823, 0.983, 14.966], [4.488, 10.17, 14.583], [4.213, 5.784, 12.44], [5.384, 1.966, 17.376], [0.302, 1.313, 20.627], [0.923, 6.957, 15.727], [1.856, 5.076, 18.78], [4.126, 7.662, 16.922]]}, "structure_after_r2SCAN": {"cell_angstrom": [10.5, 10.5, 30.0], "elements": "Si O Si O O O O O O Si O O Si O O O Si O O O Si O O O Si O O O O O Si O Si Si Si Si Si Si O O O O O Si Si O O O Si O O Si O Si Si O O Si O Si O O O O Si O O O O O Si O O Hf O O O O O O O O Hf Hf O Hf O O Hf O O O O O O O O O Hf Hf Hf Hf Hf Hf Hf O Hf O O O O O Hf Hf Hf Hf O O O Hf O O O Hf O O O Hf O O O O O Hf Hf O O O O Hf O Hf O O O O O O O O O O O O O O Nb Dy Nb O O O O Nb Nb O O Nb Dy Nb", "tags": "00101001100001000111111100000101000011100011011011010110011001000110111021122122111211212121211222121211122111121121221122221122221212211212122111111111111111111111111111", "positions_angstrom": [[4.132, 8.754, 6.096], [2.688, 8.373, 5.394], [10.43, 10.232, 14.184], [7.721, 10.191, 6.458], [1.34, 1.933, 17.563], [3.812, 10.216, 6.704], [1.936, 1.716, 6.215], [4.656, 2.179, 10.416], [2.098, 8.62, 11.644], [5.612, 3.394, 6.808], [0.353, 2.418, 8.304], [10.269, 0.332, 6.811], [8.254, 7.881, 8.632], [9.333, 2.945, 10.504], [8.756, 3.938, 8.067], [3.432, 5.638, 8.514], [9.342, 2.672, 8.898], [2.23, 1.452, 11.08], [4.579, 7.793, 12.122], [6.891, 3.571, 10.666], [3.649, 8.693, 11.088], [8.768, 5.344, 11.454], [3.755, 5.084, 13.984], [1.253, 6.574, 10.031], [0.407, 1.832, 6.766], [3.043, 1.366, 8.484], [9.001, 9.326, 8.614], [4.945, 4.82, 6.385], [0.233, 7.231, 5.716], [1.175, 5.954, 14.235], [9.237, 6.753, 6.154], [3.682, 7.786, 9.766], [8.638, 3.799, 6.44], [2.546, 6.866, 9.139], [3.883, 5.871, 6.96], [1.753, 7.31, 6.242], [1.358, 7.148, 11.549], [7.187, 4.457, 13.961], [4.025, 10.168, 10.529], [9.83, 2.774, 5.939], [2.514, 5.866, 6.064], [5.71, 3.415, 8.412], [0.875, 0.53, 13.177], [2.186, 1.355, 12.702], [7.04, 8.724, 6.238], [4.65, 4.778, 10.79], [9.005, 9.893, 13.482], [8.46, 1.379, 8.42], [5.433, 3.533, 10.018], [0.557, 8.879, 14.876], [4.424, 7.41, 6.984], [8.8, 6.943, 11.572], [5.634, 8.903, 5.434], [7.766, 8.845, 13.753], [8.282, 3.813, 11.409], [9.16, 6.843, 7.777], [8.917, 5.226, 5.727], [3.47, 1.144, 10.062], [8.168, 7.454, 10.167], [3.354, 1.25, 6.916], [6.888, 8.104, 7.76], [10.327, 7.345, 11.988], [7.098, 3.296, 6.143], [4.581, 2.198, 6.404], [8.854, 0.055, 7.57], [2.42, 8.228, 16.898], [6.479, 3.606, 15.153], [1.863, 7.658, 7.861], [7.895, 7.608, 12.719], [6.293, 9.472, 13.598], [6.482, 2.189, 15.929], [8.114, 7.74, 5.492], [9.665, 1.581, 24.437], [7.422, 1.657, 18.654], [0.557, 4.8, 20.182], [6.856, 1.579, 24.487], [9.666, 5.083, 24.434], [8.577, 8.474, 20.642], [1.926, 3.33, 22.675], [4.421, 8.58, 24.438], [5.714, 8.644, 20.711], [3.19, 3.1, 15.945], [2.022, 8.648, 18.977], [0.46, 10.328, 24.063], [9.287, 2.818, 18.57], [4.546, 3.469, 20.406], [4.416, 1.586, 24.433], [8.631, 5.261, 20.745], [8.293, 1.58, 22.964], [8.512, 10.36, 18.613], [4.457, 6.829, 22.478], [3.237, 10.41, 18.749], [9.672, 8.582, 24.437], [2.146, 2.824, 13.384], [3.669, 6.911, 18.644], [4.413, 5.083, 24.438], [6.855, 5.079, 24.488], [4.451, 3.337, 22.478], [7.219, 5.045, 19.426], [5.71, 6.83, 24.064], [7.079, 8.831, 19.217], [3.044, 5.081, 22.962], [10.12, 2.998, 20.414], [10.2, 6.789, 20.424], [4.732, 6.863, 20.418], [7.176, 3.33, 22.674], [0.463, 6.83, 24.059], [3.753, 1.631, 20.888], [10.108, 0.609, 15.552], [10.033, 6.918, 16.391], [8.526, 1.564, 20.748], [9.702, 3.329, 22.48], [10.168, 2.33, 16.662], [3.314, 1.673, 17.438], [8.293, 5.08, 22.963], [4.439, 10.299, 20.37], [9.705, 10.329, 22.48], [1.606, 5.081, 24.485], [5.743, 5.127, 20.832], [9.976, 10.275, 20.252], [1.606, 1.579, 24.491], [6.862, 8.582, 24.489], [7.179, 10.329, 22.672], [5.705, 3.33, 24.061], [5.895, 6.503, 16.355], [6.154, 0.295, 19.477], [7.181, 6.832, 22.677], [5.713, 10.328, 24.062], [1.929, 10.331, 22.675], [4.456, 10.327, 22.481], [0.636, 8.602, 20.707], [9.706, 6.832, 22.477], [3.563, 3.342, 18.691], [3.048, 8.581, 22.964], [3.042, 1.581, 22.964], [6.425, 3.176, 19.535], [3.272, 5.127, 20.744], [1.932, 6.832, 22.67], [8.194, 7.851, 17.806], [0.456, 3.329, 24.064], [0.453, 9.766, 18.471], [8.297, 8.58, 22.965], [1.612, 8.579, 24.487], [3.232, 8.556, 20.742], [4.305, 8.436, 15.077], [0.45, 3.675, 15.558], [6.142, 5.306, 13.058], [8.147, 5.523, 14.748], [6.38, 6.823, 19.182], [2.32, 5.642, 16.443], [0.868, 6.936, 18.817], [7.98, 8.344, 15.302], [3.515, 0.482, 13.169], [7.994, 5.124, 17.567], [7.97, 1.905, 16.598], [8.058, 3.449, 12.993], [7.794, 6.515, 16.334], [9.582, 9.221, 16.847], [2.244, 4.153, 14.802], [2.494, 6.124, 12.087], [3.765, 0.371, 15.944], [5.456, 8.898, 17.663], [6.028, 1.112, 14.836], [4.711, 10.283, 14.458], [4.39, 5.848, 12.369], [5.625, 1.996, 17.303], [0.66, 1.388, 20.485], [1.184, 7.068, 15.647], [2.205, 5.128, 18.657], [4.431, 7.718, 16.804]]}, "notes_on_the_results": {"known_limit": "Where our DFT code holds a lanthanide's 4f shell in the core, it uses pslibrary's PAW files with an added f projector. That projector was set by agreement with VASP, so a repeat in VASP isn't wholly independent. "}, "run_times": ["melt and quench of 2 cells with the learned potential PET-MAD, 64 runs (170 atoms): 2,602 to 6,623 s each on 4 vCPUs (AMD EPYC, Intel Xeon).", "r²SCAN relaxation in our DFT code, 128 runs (170 atoms): 112 to 731 s each on 16 vCPUs (AMD EPYC, Intel Xeon).", "HSE06 single point in our DFT code, 4 runs (170 atoms): 587 to 910 s each on 16 vCPUs (AMD EPYC, Intel Xeon)."]}